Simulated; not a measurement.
{"formula": "C14H6CrO6S", "space_group": "P-1", "property": "relaxed structure and formation energy", "method": {"name": "r²SCAN+rVV10", "program": "dft", "known_error": "On molecular and organic crystals with hydrogen in our tests, none with a Hubbard U, it put 14 formation energies 0.1 eV per atom below their measured enthalpies, and made volumes 5% too small, on average. Its competing phases and elements may have used any of our builds. Put on one zero, their energies agreed within 0.13 meV per atom in nine of ten, but about one magnetic run in fifty ended in another state."}, "notes": ["The hull is built from a list of measured and predicted phases of these elements, in the same method. Most of those were relaxed by a learned potential and then loosely by DFT, which in a few left the potential's cell as it was.", "In our tests the cohesive energies of 22 transition metals missed by 0.4 eV per atom on average, and a compound carries its elements' errors in proportion.", "The formation energy leaves out zero-point energy, which matters with so much hydrogen.", "The cohesive energy is relative to free atoms, and not to free molecules.", "An organic compound can lie far above the hull and still keep, since its bonds change only over high barriers.", "The groups are judged by their atoms' distances, and leave out bonds to metals.", "A label such as H1 counts that element's sites, in the structure's order.", "Our list of phases has no other structure of this formula, so none was compared."], "caution": "Some of these results are doubtful; see the notes after them.", "values": {"formation_energy_eV_per_atom": -0.331, "energy_above_hull_meV_per_atom": 350, "cohesive_energy_eV_per_atom": 5.54, "band_gap_eV": 1.6, "gap_is_direct": true, "least_direct_gap_eV": 1.6, "density_g_per_cm3": 1.76, "volume_Å3_per_atom": 11.95, "magnetic_order": "none", "covalent_groups_of_non_metals_per_formula_unit": {"C9H6OS": 1, "CO": 5}, "dimensions_of_bonding": 0, "is_polar": false, "nearest_neighbours_Å": {"H–C": 1.08, "C–O": 1.15, "C–C": 1.36, "C–S": 1.67, "Cr–C": 1.83}, "neighbours": {"Cr": "5 C (1 at 1.83, 1 at 1.88 and 3 at 1.89 Å) and 1 S at 2.41 Å [CrC₅S octahedron, angles 85 to 97°]", "H1, H2, H3, H4, H5 and H6": "1 C at 1.08 Å", "C1, C2, C4, C7 and C14": "1 O at 1.15 to 1.16 Å and 1 Cr at 1.83 to 1.89 Å (O–C–Cr 176 to 179°)", "C3, C5, C10, C11, C12 and C13": "1 H at 1.08 Å and 2 C at 1.36 to 1.42 Å (C–C–C 118 to 121°)", "C6": "1 O at 1.35 Å, 1 C at 1.42 Å (O–C–C 119°) and 1 S at 1.67 Å", "C8": "3 C (2 at 1.40 and 1 at 1.42 Å)", "C9": "1 O at 1.37 Å and 2 C at 1.38 and 1.40 Å", "O1, O2, O4, O5 and O6": "1 C at 1.15 to 1.16 Å", "O3": "2 C at 1.35 and 1.37 Å (122° apart)", "S": "1 C at 1.67 Å and 1 Cr at 2.41 Å (C–S–Cr 113°)"}, "lowest_mixture_of_other_formulas": [{"formula": "C", "share_of_atoms": 0.473}, {"formula": "Cr(OH)3", "space_group": "R-3", "share_of_atoms": 0.25, "formation_energy_eV_per_atom": -1.597, "structure_is_by_analogy": true}, {"formula": "H2O", "space_group": "R-3", "share_of_atoms": 0.161, "formation_energy_eV_per_atom": -1.067, "structure_is_from": "the Materials Project"}, {"formula": "CO2", "space_group": "Pa-3", "share_of_atoms": 0.08, "formation_energy_eV_per_atom": -1.384, "structure_is_from": "the Materials Project"}, {"formula": "S", "share_of_atoms": 0.036}], "energy_above_that_mixture_meV_per_atom": 350}, "structure": {"cell": {"a": 6.668, "b": 9.332, "c": 11.113, "alpha": 94.12, "beta": 99.63, "gamma": 99.45}, "sites": [["Cr", "2i", 0.1726, 0.1984, 0.3782], ["H", "2i", 0.138, 0.1761, 0.9068], ["H", "2i", 0.1839, 0.402, 0.8021], ["H", "2i", 0.2695, 0.679, 0.8221], ["H", "2i", 0.3584, 0.9122, 0.9567], ["H", "2i", 0.3646, 0.6755, 0.2755], ["H", "2i", 0.4127, 0.9102, 0.1826], ["C", "2i", 0.1105, 0.8847, 0.6602], ["C", "2i", 0.0928, 0.3824, 0.3672], ["C", "2i", 0.1815, 0.2831, 0.9579], ["C", "2i", 0.173, 0.2172, 0.5437], ["C", "2i", 0.2068, 0.4074, 0.9011], ["C", "2i", 0.207, 0.2905, 0.0875], ["C", "2i", 0.2578, 0.0163, 0.3971], ["C", "2i", 0.2614, 0.5461, 0.9718], ["C", "2i", 0.2895, 0.5491, 0.1], ["C", "2i", 0.2893, 0.6797, 0.921], ["C", "2i", 0.3443, 0.678, 0.1771], ["C", "2i", 0.3412, 0.8094, 0.9967], ["C", "2i", 0.3696, 0.8083, 0.1241], ["C", "2i", 0.4472, 0.3011, 0.3985], ["O", "2i", 0.0459, 0.4953, 0.3653], ["O", "2i", 0.1751, 0.2265, 0.6482], ["O", "2i", 0.263, 0.4216, 0.1539], ["O", "2i", 0.285, 0.928, 0.6883], ["O", "2i", 0.3092, 0.9064, 0.4117], ["O", "2i", 0.3908, 0.6293, 0.5905], ["S", "2i", 0.1668, 0.1422, 0.162]], "relaxed_in": "r²SCAN+rVV10", "before_relaxation": {"source": "a measured one from the Crystallography Open Database", "space_group": "P-1", "cell": {"a": 6.992, "b": 9.296, "c": 11.65, "alpha": 95.86, "beta": 100.44, "gamma": 101.29}, "sites": [["Cr", "2i", 0.1806, 0.2059, 0.3674], ["H", "2i", 0.1315, 0.1731, 0.9177], ["H", "2i", 0.1775, 0.3733, 0.8217], ["H", "2i", 0.2722, 0.6568, 0.8357], ["H", "2i", 0.3633, 0.8843, 0.9529], ["H", "2i", 0.3647, 0.6881, 0.2435], ["H", "2i", 0.4121, 0.8993, 0.1545], ["C", "2i", 0.0951, 0.885, 0.6611], ["C", "2i", 0.108, 0.3919, 0.3591], ["C", "2i", 0.1695, 0.2677, 0.9606], ["C", "2i", 0.1965, 0.2357, 0.5287], ["C", "2i", 0.1973, 0.3863, 0.9035], ["C", "2i", 0.1976, 0.2851, 0.0855], ["C", "2i", 0.2551, 0.0217, 0.3853], ["C", "2i", 0.257, 0.5318, 0.9684], ["C", "2i", 0.2863, 0.5463, 0.0903], ["C", "2i", 0.2888, 0.6621, 0.9171], ["C", "2i", 0.345, 0.6818, 0.1619], ["C", "2i", 0.3447, 0.798, 0.9873], ["C", "2i", 0.3731, 0.8068, 0.1083], ["C", "2i", 0.4525, 0.3076, 0.3869], ["O", "2i", 0.0655, 0.504, 0.3597], ["O", "2i", 0.2073, 0.2535, 0.6274], ["O", "2i", 0.2575, 0.4218, 0.1466], ["O", "2i", 0.2607, 0.9352, 0.6793], ["O", "2i", 0.2983, 0.912, 0.3987], ["O", "2i", 0.3896, 0.629, 0.6014], ["S", "2i", 0.1566, 0.1427, 0.1596]]}}, "measured": ["Measured at an unlisted temperature: a = 6.992 Å, b = 9.296 Å, c = 11.650 Å, α = 95.86°, β = 100.44° and γ = 101.29° (Zheng et al., Organometallics, 2006; COD 4075448). The relaxed volume is 7.4% smaller. In the measured cell, the relaxed fractional coordinates put the farthest atom 0.43 Å from its measured place. One C atom's nearest O in the measured crystal lies at 1.12 Å, and in the relaxed one those two lie 1.15 Å apart. Either the calculation or the measurement may be at fault, since published coordinates are often much less sure than the cell."], "notes_on_the_results": {"notes": ["DFT reaches this structure both by itself and after a learned potential has taken the relaxation's first steps. No distortion of lower symmetry was looked for, except any that an order of spins or orbitals brings, so the crystal may be unstable against one.", "The crystal's relaxation moved far from the starting structure.", "Its volume ends 7% smaller than in the measured structure from which it began. The calculation leaves out thermal and zero-point expansion.", "The strongest bonds, judged by their lengths, form separate CrH₆C₁₄O₆S groups, and the shortest contact between those is H–O at 2.27 Å. Between atoms other than H it is O–O at 3.04 Å.", "The formation energy is relative to antiferromagnetic bcc Cr, H₂ molecules, graphite, O₂ molecules and orthorhombic S₈.", "No moments survive from a start with parallel spins.", "The band gap is direct, at the zone-boundary point k = (0, 0.5, 0). The conduction bands are as low at a point near k = (0.17, 0.47, −0.52), to within 0.01 eV. Here k is in the reciprocal axes of the conventional cell.", "In our tests on crystals of molecules, so narrow a gap in r²SCAN+rVV10 was typically 25 to 40% narrower than HSE06's."]}, "run_times": {"relaxation_and_ground_state": ["The learned potential PET-OMat, first guess at the structure, which DFT may not use (56 atoms): 35 s on 4 vCPUs (AMD EPYC).", "r²SCAN+rVV10 single point, 2 runs (56 atoms, spin-polarised): 27 s (18 k-points) and 28 s (12 k-points) on 16 vCPUs (Intel Xeon).", "r²SCAN+rVV10 relaxation, 4 runs (56 atoms): from 14 s (16 k-points, 2 steps) to 52 s (12 k-points, 15 steps) on 16 vCPUs (Intel Xeon), summing to 2.5 min.", "r²SCAN+rVV10 single point with band energies, 3 runs (56 atoms, 16 k-points): from 13 s (bands at 15 k-points) to 52 s (bands at 95 k-points) on 16 vCPUs (Intel Xeon), summing to 89 s.", "Together these used 80 vCPU-minutes."]}}